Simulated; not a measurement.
{"step": "Hf(N(CH3)2)2(NH3)* → Hf(N(CH3)2)(NH3)* + N(CH3)2*", "face": "HfN(100)", "about": "Part of a network of reactions for the thermal atomic layer deposition of HfN on itself. The slab was cut from the crystal at rev-vdW-DF2's lattice (a = 4.529 Å), and is 6.9 Å thick, with its lowest 50% of atoms held and Hf and N outermost. In rev-vdW-DF2 it had the lowest surface energy of 6 endings with the film's own formula, of 6 low-index faces that aren't polar, each in its smallest cell. In rev-vdW-DF2's tests of this slab with Cl, CO and an adatom, a finer k-mesh than the energies' moved an energy of adsorption by up to 0.02 eV (1.1%), a wider cell (where the site was the same) by 0.01 eV (0.6%), and more held layers by 0.07 eV (3.0%), where the percentages are of those energies' mean size. Its low work function can bring the program's warning of density in the vacuum, but 7.5 Å more vacuum moved the energies of NH₃, NH₂ and Br by at most 0.001 eV (0.1% of their binding). Vibrations are taken on a rigid slab, so by the reduced mass the stretch of a bond to one of its N, other than H's, can be a quarter or more too low.", "method": "Plane-wave PAW DFT in our DFT code. rev-vdW-DF2 made the structures and vibrations, from starts that learned potentials proposed, and r²SCAN+rVV10, optB88-vdW and RPBE are single points on those structures. optB88-vdW is close kin to rev-vdW-DF2, so their agreement shows little, and RPBE has no dispersion, so it binds large fragments too weakly. A star marks what is adsorbed. Each fragment is alone in its cell on a clean face, where a film that grows is crowded and rough. Energies are electronic, with no zero-point energy unless they say so. The slab is Hf40N40, with its lowest 40 atoms held, in a cell of 1.03 nm² by 25 Å, with a dipole correction. Its k-mesh is 2×2 shifted for structures and 3×3 for energies, which are extrapolated from a Gaussian smearing of 0.2 eV. Each energy had a search for lower electronic states. rev-vdW-DF2's also tested for a magnet, and the other methods have spin only where it found one. Wavenumbers are with the slab held still, so by the reduced mass the stretch of a bond to one of its atoms is too low, by up to about half where that atom is much the lighter. Reactants and products are each at their lowest found, and apart, from runs that aren't among those timed here. Atoms count as bonded within 1.22 times the sum of their covalent radii plus 0.1 Å, and hollows of different stacking aren't told apart.", "search": "The learned potential PET-MAD began 18 scans and 40 guesses with the bonds half made, and refined the lowest, which it also tried at 24 other places. Another learned potential climbed from 32 copies of the lowest tops. DFT tried 4 of the lowest paths, and a lower one may exist. Moves between sites and conformers are taken to be faster than the step. One calculator jumped between all these structures, which is the likely cause of any warning on its trajectory's energy.", "known_errors": ["Against 15 barriers of small molecules on Ru, Rh, Ir and NiAl, derived from measurements (three are those of functionals that match molecular beams, one of them RPBE), the mean absolute error was 0.41 eV (46% of the mean size) in rev-vdW-DF2, 0.50 (55%) in r²SCAN+rVV10, 0.35 (39%) in optB88-vdW and 0.16 (18%) in RPBE. On average rev-vdW-DF2 put the 7 from the gas 0.56 eV (77%) too low, the 5 splittings on the surface 0.29 eV (31%) too low and the 3 recombinations 0.28 eV (22%) too high. In rev-vdW-DF2, 29 differences between them of over 0.2 eV (0.87 on average) were 58% off, and 86% had the right sign. So rev-vdW-DF2 missed our pass mark (0.2 eV and 25%, with differences under 50% off and 85% right in sign). RPBE met it. Trends between faces are barely tested. No measured case had a halogen, a precursor or a large ligand, or was on Mo or a silicide.", "In all 26 whole reactions that were checked against tabulated enthalpies (of metal halides, carbonyls and RuO₄), all four methods put the way from the gaseous precursor to the film too far uphill, by a mean 1.6 to 1.9 eV a molecule (47% to 57% of the mean size). Their spread doesn't show this error, and how it's shared among the steps is unknown.", "A random 162 steps were searched again on PET-MAD alone, about three times as hard and from another seed. In rev-vdW-DF2 its top was over 0.1 eV lower (about 14% of a typical barrier) in 24, and that much higher in 11. Only 10 of the lower ones were converged saddles that lead to the products, and those were at most 0.5 eV lower.", "As a test of the program alone, VASP made r²SCAN+rVV10 single points on the same structures for 1099 steps of smaller fragments without spin. Its barriers differed from our DFT code's by a mean 0.004 eV (0.6% of their mean size), and by at most 0.03."], "outcome": "The top is a saddle that was converged on DFT's forces, with a negative curvature along its mode. DFT relaxations from its two sides gave the structures before and after it. Those could stop at 0.05 eV/Å, so either may be a shelf and no true minimum.", "top_above_the_reactants_eV": {"rev-vdW-DF2": 1.4, "r²SCAN+rVV10": 1.49, "optB88-vdW": 1.39, "RPBE": 1.29, "range": "0.20 eV, 14% of their mean size (0.10 eV without RPBE)"}, "reaction_energy_eV": {"rev-vdW-DF2": 1.14, "r²SCAN+rVV10": 1.18, "optB88-vdW": 1.13, "RPBE": 0.73, "range": "0.45 eV, 43% of their mean size (0.05 eV without RPBE)", "signs": "agree"}, "rates": {"about": "By transition-state theory, at kT/h over the highest in free energy of the top and the two sides, with no tunnelling, diffusion or count of equivalent paths. Where two fragments meet, a constant is per site, and is to be multiplied by both coverages. The adsorbate's atoms vibrate harmonically on a rigid slab, with imaginary modes and those under 50 cm⁻¹ raised to that, which understates the entropy of what is loosely bound.", "°C": [200, 300, 400], "forward": {"rev-vdW-DF2_zero_point_change_to_the_top_eV": -0.05, "rev-vdW-DF2_prefactor_over_the_top_at_300_°C_per_s": "8.7e+12", "log10_rate_constant_per_s": {"rev-vdW-DF2": [-1.5, 1.0, 2.8], "r²SCAN+rVV10": [-2.4, 0.3, 2.2], "optB88-vdW": [-1.4, 1.2, 2.9], "RPBE": [-0.4, 2.0, 3.7], "range": [2.0, 1.7, 1.5], "range_without_RPBE": [1.0, 0.9, 0.7]}}, "backward": {"rev-vdW-DF2_zero_point_change_to_the_top_eV": 0.02, "rev-vdW-DF2_prefactor_over_the_top_at_300_°C_per_s": "7.6e+10", "log10_rate_constant_per_s": {"rev-vdW-DF2": [7.9, 8.4, 8.7], "r²SCAN+rVV10": [7.4, 8.0, 8.4], "optB88-vdW": [7.9, 8.4, 8.7], "RPBE": [4.7, 5.8, 6.5], "range": [3.2, 2.6, 2.2], "range_without_RPBE": [0.5, 0.4, 0.3]}}}, "in_rev-vdW-DF2": {"apart": {"Hf(N(CH3)2)2(NH3)*": "Hf to 4 Hf and 1 N; N to 1 Hf (×2)", "Hf(N(CH3)2)(NH3)*": "Hf to 4 Hf and 1 N; N to 1 Hf", "N(CH3)2*": "N to 1 Hf"}, "along_the_path": {"before": {"eV_against_the_top_on_the_structures_mesh": -1.38, "parting_Hf1–N15_Å": 2.25, "bonded": "Hf to 4 Hf and 1 N; N to 1 Hf (×2)"}, "top": {"eV_against_the_top_on_the_structures_mesh": 0.0, "parting_Hf1–N15_Å": 3.38, "bonded": "Hf to 4 Hf and 1 N; N to 1 Hf; N to 2 Hf"}, "after": {"eV_against_the_top_on_the_structures_mesh": -0.48, "parting_Hf1–N15_Å": 4.7, "bonded": "Hf to 4 Hf and 1 N; N to 1 Hf (×2)"}}, "at_the_top": {"bonds_to_the_slab_Å": {"Hf1–N(s)": [2.13], "Hf1–Hf(s)": [3.06, 3.09, 3.11, 3.12], "N6–Hf(s)": [2.32], "N15–Hf(s)": [2.34, 2.79]}, "own_bonds_Å": {"Hf1–N6": 2.19, "C2–N6": 1.47, "N6–C7": 1.47, "C11–N15": 1.45, "N15–C16": 1.46, "Hf1–N20": 2.36}, "bader_charge_e": -0.55, "bader_charges_e": {"Hf1": 0.99, "C2": 0.29, "N6": -1.21, "C7": 0.29, "C11": 0.33, "N15": -1.16, "C16": 0.32, "N20": -1.13}, "work_function_eV": {"clean": 2.87, "with_it": 1.98}, "d_band_centre_of_the_bonded_atoms_when_clean_eV": 1.44, "largest_move_of_a_slab_atom_Å": 0.23, "wavenumbers_cm-1": "121i 45 62 82 84 91 102 113 134 146 154 155 172 222 231 239 241 259 269 269 296 311 383 455 466 474 497 881 905 1014 1023 1058 1064 1099 1103 1107 1118 1155 1173 1194 1359 1363 1378 1382 1393 1404 1405 1418 1420 1431 1439 1444 1561 1576 2733 2747 2805 2811 2820 2835 2843 2849 2943 2956 2969 2976 3249 3345 3369", "structure_Å": "Hf1 0.00 0.00 2.08; C2 -2.97 0.21 2.94; H3 -2.94 -0.82 2.56; H4 -2.85 0.18 4.05; H5 -3.98 0.64 2.75; N6 -1.93 1.02 2.30; C7 -1.89 2.34 2.94; H8 -1.79 2.27 4.04; H9 -1.05 2.93 2.54; H10 -2.83 2.90 2.74; C11 3.63 -1.88 2.89; H12 3.34 -1.18 3.71; H13 4.11 -2.75 3.38; H14 4.40 -1.37 2.29; N15 2.50 -2.27 2.06; C16 1.60 -3.07 2.89; H17 1.23 -2.52 3.79; H18 2.11 -3.98 3.28; H19 0.71 -3.37 2.33; N20 0.71 0.16 4.33; H21 1.58 -0.36 4.50; H22 0.04 -0.12 5.05; H23 0.93 1.16 4.46; Hf(s) 1.11 2.02 0.00; Hf(s) 2.09 -1.09 0.08; Hf(s) -1.98 1.03 -0.02; Hf(s) -0.98 -2.06 -0.04; N(s) 0.05 -0.01 -0.04; Hf(s) 3.09 -3.99 -0.06"}}, "notes_on_the_results": {"doubts": ["The minimum just after the top lies 0.20 eV below the products apart, so the way back from there is that much higher."]}, "run_times": ["a search for a fragment's poses with the learned potential PET-MAD (103 atoms): 763 s on 16 vCPUs (Intel Xeon).", "a search for a step's saddles with the learned potential PET-MAD (103 atoms): 2,159 s on 16 vCPUs (AMD EPYC).", "rev-vdW-DF2 search for a saddle and its ends in our DFT code, with the learned potential PET-MAD choosing the steps, 2 runs (103 atoms): 918 to 2,005 s each on 16 vCPUs (Intel Xeon).", "rev-vdW-DF2 relaxation of a slab in our DFT code (80 atoms): 41 s on 16 vCPUs (AMD EPYC).", "rev-vdW-DF2 single point on a slab in our DFT code, with a search for lower electronic states, 3 runs (80 to 103 atoms): 50 to 810 s each on 16 vCPUs (AMD EPYC, Intel Xeon).", "r²SCAN+rVV10 single point on a slab in our DFT code, with a search for lower electronic states, 2 runs (80 to 103 atoms): 185 to 239 s each on 16 vCPUs (AMD EPYC).", "optB88-vdW single point on a slab in our DFT code, with a search for lower electronic states, 2 runs (80 to 103 atoms): 68 to 563 s each on 16 vCPUs (AMD EPYC, Intel Xeon).", "RPBE single point on a slab in our DFT code, with a search for lower electronic states, 2 runs (80 to 103 atoms): 60 to 129 s each on 16 vCPUs (AMD EPYC, Intel Xeon).", "searches for saddles and their ends with a learned potential, and not DFT (103 atoms): 29 s on one shared H100.", "rev-vdW-DF2 force constants of an adsorbate by finite differences in our DFT code, 4 runs (103 atoms): 582 to 2,181 s each on 16 vCPUs (AMD EPYC, Intel Xeon)."]}